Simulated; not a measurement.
{"formula": "Bi2ScO4F", "space_group": "P4/mmm", "property": "lattice thermal conductivity", "of": {"temperature_K": 300}, "method": {"name": "harmonic phonons by finite displacements in r²SCAN", "program": "Our DFT code for the forces and phonopy 4.13 for the interpolation, with our own scripts for the force constants and sums", "known_error": "In our tests of r²SCAN, 11 of 136 crystals with a measured structure had an imaginary mode, and in 7 crystals whose lowest mode was at 20i to 73i cm⁻¹, VASP's lay within 9 cm⁻¹ of it."}, "notes": ["The vibrations are calculated without spin–orbit coupling, which can shift them with such heavy atoms.", "The remaining notes are on the crystal's structure and ground state.", "The gap in r²SCAN is typically 20 to 30% too narrow, by our tests.", "With spin–orbit coupling a gap in r²SCAN is usually too narrow, so it needn't be nearer the real one than the gap without."], "caution": "Some of these results are doubtful; see the notes after them.", "structure": {"cell": {"a": 3.707, "c": 8.379}, "sites": [["Bi", "2g", 0, 0, 0.2918], ["Sc", "1c", 0.5, 0.5, 0], ["O", "4i", 0, 0.5, 0.1527], ["F", "1d", 0.5, 0.5, 0.5]], "relaxed_in": "r²SCAN", "starting_structure": "a calculated one from the Open Quantum Materials Database"}, "values": {"conductivity_W_per_m_K": null}, "ground_state": {"method": "r²SCAN", "program": "our DFT code", "energy_above_hull_meV_per_atom": 64, "magnetic_order": "none"}, "notes_on_the_results": {"notes": ["No conductivity was calculated, since the Boltzmann equation needs every phonon to be real.", "There are imaginary modes at 8 of the 8 wavevectors that were calculated. The lowest calculated mode is 86i cm⁻¹ at A. It has 100% of its kinetic energy on O, and moves the atoms mostly perpendicular to c. O moves furthest. So the crystal would distort at 0 K, unless zero-point motion prevents it. Heat can make such a structure stable, which harmonic phonons can't show."]}, "run_times": {"this_property": ["Our DFT code, r²SCAN single point, 9 runs (8 atoms, 256 k-points): 11 to 27 s each on 4 vCPUs, summing to 3.5 min.", "Our DFT code, r²SCAN single point, 25 runs: from 9 s (16 atoms, 128 k-points) to 48 s (32 atoms, 64 k-points) on 16 vCPUs, summing to 8.4 min.", "Our DFT code, r²SCAN DFPT permittivity and Born charges with their ground state (8 atoms, 128 k-points, further k-points of its own for the field's response): 35 s on 4 vCPUs (AMD EPYC).", "phonopy, phonon spectrum and thermal properties from given force constants (8 atoms): 2 s on 4 vCPUs (AMD EPYC).", "phonopy, phonon density of states from given force constants (8 atoms): 2 s on 4 vCPUs (AMD EPYC).", "Together these used 2.5 vCPU-hours."]}}